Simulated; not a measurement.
{"formula": "Cs2NaNbOF5", "space_group": "I4mm", "property": "band gap", "method": {"name": "HSE06, without phonons or spin–orbit coupling", "program": "dft", "known_error": "In our one test on a magnet of a 4d or 5d metal HSE06's gap was about 2 eV wider than the measured one, and in 44 magnetic insulators of 3d metals it missed by 0.7 eV on average."}, "notes": ["Whether the gap is direct is judged in the zone of the magnetic cell, which is twice as large as the crystal's primitive cell and folds its bands.", "Excitations within a partly filled d shell can absorb light far below this gap.", "An atomic sphere holds only a third to three quarters of a 4d or 5d ion's spin.", "The remaining notes are on the crystal's structure and ground state.", "r²SCAN can choose the wrong magnetic order, or give one to a crystal that really has none."], "caution": "The crystal's structure or ground state is in some doubt; see the notes after the results.", "structure": {"cell": {"a": 6.323, "c": 8.754}, "sites": [["Cs", "4b", 0, 0.5, 0], ["Na", "2a", 0, 0, 0.247], ["Nb", "2a", 0, 0, 0.7674], ["O", "2a", 0, 0, 0.9704], ["F", "2a", 0, 0, 0.5226], ["F", "8c", 0.2326, 0.2326, 0.7436]], "relaxed_in": "r²SCAN", "starting_structure": "a calculated one from the Open Quantum Materials Database"}, "values": {"band_gap_eV": 3.24, "gap_type": "indirect, but nearly direct", "least_direct_gap_eV": 3.25, "sizes_of_the_largest_moments_within_atomic_spheres_μB": {"Nb": 0.39}}, "ground_state": {"method": "r²SCAN", "program": "dft", "energy_above_hull_meV_per_atom": 10, "band_gap_eV": 1.78, "magnetic_order": "antiferromagnetic", "kind_of_order_is_decided_in_this_method": false}, "notes_on_the_results": {"notes": ["The remaining notes are on the crystal's structure and ground state.", "The magnetic order is undecided, since the lowest states are too close to rank with confidence.", "The gap depends on the order: in r²SCAN and on the same k-points, another state, with a net moment of 1.0 μB per formula unit, has a gap that is 0.08 eV narrower."]}, "run_times": {"this_property": ["HSE06 single point (20 atoms, 32 k-points, spin-polarised): 65 s on 16 vCPUs (Intel Xeon)."]}}